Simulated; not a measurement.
{"series": "Selective deposition: each inhibitor on amorphous WO₃ with 4.1 OH per nm² (a model of tungsten's native oxide)", "what_changes": "the inhibitor", "about": "These values are gathered from the members' own records, and the series may have further members that aren't given here. A pair of members is compared in the methods that have both. The methods disagree on it if two put it in opposite orders, each by more than any stated margin, and it's otherwise too close to tell if one is within that margin. Signs are counted likewise. A percentage is null where the mean size is within the margin. Agreement between methods doesn't show that they're right.", "quantities": [{"quantity": "the whole molecule's adsorption energy, in eV", "methods_and_checks": ["Plane-wave PAW DFT on slabs in the DFT code. Learned potentials proposed the structures, r²SCAN+rVV10 converged them, and any other method is a single point on those. Energies have no zero-point terms. The fastest of the searched reactions is taken for each member, by transition-state theory at 250 °C and 10 Pa, so its sort can change along the series. No rate can exceed the gas's collisions with a site. A star marks what is bound to the surface, and an amorphous face is one small patch, whose sites may not be typical. A product can fall back until its by-product leaves, or until a further step uses it up, which is assumed to take a second. An H atom that splits off an arriving molecule on a metal is assumed not to return. This method's transition states missed our check against measurements: r²SCAN+rVV10 put 18 of 19, mostly of small molecules on silicon and metals, lower against the gas than experiments do, and was off by 0.38 eV on average (76% of their mean size, or 3.7 decades in a rate at 250 °C), and rev-vdW-DF2 by 0.30 eV (59%). A second check judged r²SCAN+rVV10's mean errors by pass marks that we fixed beforehand. Its measurements are mostly of small molecules, and its desorptions mostly of weakly bound ones, near 200 K. The 55 free-energy barriers to desorption from metals were 22% off, mostly too high, which passes, but is no better than guessing one value for all (rev-vdW-DF2 was 30% off, mostly too low, and misses). Without Au and Ag r²SCAN+rVV10's error is 32%, which would miss. The 31 on bare oxides and graphite were 18% off, which passes (rev-vdW-DF2 was 29% off, and misses). The 20 prefactors of desorption were 1.5 decades off, mostly too high, which only just passes, but is no better than guessing one value for all. The 16 free-energy barriers to a first reaction on metals were 26% off, mostly too low, which misses (rev-vdW-DF2 was 26% off, mostly too low, and misses). The 14 free-energy barriers to a layer's decomposition on metals were 51% off, mostly too high, which misses, and is no better than guessing one value for all (rev-vdW-DF2 was 50% off, and misses). The worst was four times too high, in a perfect layer that left its fragments no free site, and 3 more layers gave no value. The 10 chances that a precursor reacts at a collision were 4.2 decades off, too high in 8, which misses, and is no better than guessing one value for all (rev-vdW-DF2 was 4.0 decades off, too high in 8, and misses). About half of those references are our estimates from the dose that saturates a face, whereas the calculation is for its best site. The 12 chances that H₂ or CH₄ reacts at a collision with a metal were 1.6 decades off, too high in 12, which passes (rev-vdW-DF2 was 1.0 decades off, too high in 10, and passes). The 43 full layers' densities were 27% off, which misses. On metals the outcome was right for 42 of 43 molecules that react on heating, and 18 of 27 that leave whole, which misses. Another 5 of its slowest cases hadn't ended. No rate was checked for a precursor of Mo, Ru or Hf, on a native oxide, or for any precursor on a layer. These are calculated steps on ideal slabs, and no forecast of whether or where a film grows, even where the methods agree. A rule that we built on such steps called 22 of 50 published cases of selective deposition rightly (44%), where always saying “no selectivity” gets 25."], "members": [{"member": "AcOH [acetic acid]", "note": "D3's coefficients for W switch near these structures, by a step of about 0.13 eV for each such atom, so HSE06-D3(BJ)'s values are less sure.", "r²SCAN+rVV10": -1.14, "rev-vdW-DF2": -1.04, "optB88-vdW": -1.19, "HSE06-D3(BJ)": -0.98, "ωB97M-V": -1.08}, {"member": "BuPO₃H₂ [butylphosphonic acid]", "note": "D3's coefficients for W switch near these structures, by a step of about 0.13 eV for each such atom, so HSE06-D3(BJ)'s values are less sure.", "r²SCAN+rVV10": -1.66, "rev-vdW-DF2": -1.57, "optB88-vdW": -1.75, "HSE06-D3(BJ)": -1.62, "ωB97M-V": -1.56}, {"member": "BuSH [butanethiol]", "note": "D3's coefficients for W switch near these structures, by a step of about 0.12 eV for each such atom, so HSE06-D3(BJ)'s values are less sure.", "r²SCAN+rVV10": -0.89, "rev-vdW-DF2": -0.82, "optB88-vdW": -1.02, "HSE06-D3(BJ)": -1.01, "ωB97M-V": -0.85}, {"member": "EtOH [ethanol]", "note": "D3's coefficients for W switch near these structures, by a step of about 0.12 eV for each such atom, so HSE06-D3(BJ)'s values are less sure.", "r²SCAN+rVV10": -1.01, "rev-vdW-DF2": -0.89, "optB88-vdW": -1.01, "HSE06-D3(BJ)": -0.87, "ωB97M-V": -0.88}, {"member": "Hacac [acetylacetone (enol)]", "note": "D3's coefficients for W switch near these structures, by a step of about 0.13 eV for each such atom, so HSE06-D3(BJ)'s values are less sure.", "r²SCAN+rVV10": -1.13, "rev-vdW-DF2": -0.92, "optB88-vdW": -1.18, "HSE06-D3(BJ)": -1.07, "ωB97M-V": -1.1}, {"member": "Si(nPr)(OMe)₃ [trimethoxy(propyl)silane]", "note": "D3's coefficients for W switch near these structures, by a step of about 0.13 eV for each such atom, so HSE06-D3(BJ)'s values are less sure.", "r²SCAN+rVV10": -1.26, "rev-vdW-DF2": -1.13, "optB88-vdW": -1.41, "HSE06-D3(BJ)": -1.22, "ωB97M-V": -1.26}, {"member": "SiMe₂(NMe₂)₂ [bis(dimethylamino)dimethylsilane]", "note": "D3's coefficients for W switch near these structures, by a step of about 0.13 eV for each such atom, so HSE06-D3(BJ)'s values are less sure.", "r²SCAN+rVV10": -1.28, "rev-vdW-DF2": -1.08, "optB88-vdW": -1.4, "HSE06-D3(BJ)": -0.99, "ωB97M-V": -1.29}, {"member": "aniline", "note": "D3's coefficients for W switch near these structures, by a step of about 0.13 eV for each such atom, so HSE06-D3(BJ)'s values are less sure.", "r²SCAN+rVV10": -1.09, "rev-vdW-DF2": -0.98, "optB88-vdW": -1.18, "HSE06-D3(BJ)": -1.11, "ωB97M-V": -1.07}, {"member": "butanal", "note": "D3's coefficients for W switch near these structures, by a step of about 0.13 eV for each such atom, so HSE06-D3(BJ)'s values are less sure.", "r²SCAN+rVV10": -1.08, "rev-vdW-DF2": -0.99, "optB88-vdW": -1.18, "HSE06-D3(BJ)": -0.99, "ωB97M-V": -1.06}, {"member": "hexyne [3-hexyne]", "note": "D3's coefficients for W switch near these structures, by a step of about 0.13 eV for each such atom, so HSE06-D3(BJ)'s values are less sure.", "r²SCAN+rVV10": -0.91, "rev-vdW-DF2": -0.83, "optB88-vdW": -1.04, "HSE06-D3(BJ)": -0.84, "ωB97M-V": -0.9}, {"member": "pyridine", "note": "D3's coefficients for W switch near these structures, by a step of about 0.13 eV for each such atom, so HSE06-D3(BJ)'s values are less sure.", "r²SCAN+rVV10": -1.22, "rev-vdW-DF2": -1.1, "optB88-vdW": -1.28, "HSE06-D3(BJ)": -1.22, "ωB97M-V": -1.17}]}, {"quantity": "the energy of the fastest reaction's top, from the reactants, in eV", "methods_and_checks": ["Plane-wave PAW DFT on slabs in the DFT code. Learned potentials proposed the structures, r²SCAN+rVV10 converged them, and any other method is a single point on those. Energies have no zero-point terms. The fastest of the searched reactions is taken for each member, by transition-state theory at 250 °C and 10 Pa, so its sort can change along the series. No rate can exceed the gas's collisions with a site. A star marks what is bound to the surface, and an amorphous face is one small patch, whose sites may not be typical. A product can fall back until its by-product leaves, or until a further step uses it up, which is assumed to take a second. An H atom that splits off an arriving molecule on a metal is assumed not to return. This method's transition states missed our check against measurements: r²SCAN+rVV10 put 18 of 19, mostly of small molecules on silicon and metals, lower against the gas than experiments do, and was off by 0.38 eV on average (76% of their mean size, or 3.7 decades in a rate at 250 °C), and rev-vdW-DF2 by 0.30 eV (59%). A second check judged r²SCAN+rVV10's mean errors by pass marks that we fixed beforehand. Its measurements are mostly of small molecules, and its desorptions mostly of weakly bound ones, near 200 K. The 55 free-energy barriers to desorption from metals were 22% off, mostly too high, which passes, but is no better than guessing one value for all (rev-vdW-DF2 was 30% off, mostly too low, and misses). Without Au and Ag r²SCAN+rVV10's error is 32%, which would miss. The 31 on bare oxides and graphite were 18% off, which passes (rev-vdW-DF2 was 29% off, and misses). The 20 prefactors of desorption were 1.5 decades off, mostly too high, which only just passes, but is no better than guessing one value for all. The 16 free-energy barriers to a first reaction on metals were 26% off, mostly too low, which misses (rev-vdW-DF2 was 26% off, mostly too low, and misses). The 14 free-energy barriers to a layer's decomposition on metals were 51% off, mostly too high, which misses, and is no better than guessing one value for all (rev-vdW-DF2 was 50% off, and misses). The worst was four times too high, in a perfect layer that left its fragments no free site, and 3 more layers gave no value. The 10 chances that a precursor reacts at a collision were 4.2 decades off, too high in 8, which misses, and is no better than guessing one value for all (rev-vdW-DF2 was 4.0 decades off, too high in 8, and misses). About half of those references are our estimates from the dose that saturates a face, whereas the calculation is for its best site. The 12 chances that H₂ or CH₄ reacts at a collision with a metal were 1.6 decades off, too high in 12, which passes (rev-vdW-DF2 was 1.0 decades off, too high in 10, and passes). The 43 full layers' densities were 27% off, which misses. On metals the outcome was right for 42 of 43 molecules that react on heating, and 18 of 27 that leave whole, which misses. Another 5 of its slowest cases hadn't ended. No rate was checked for a precursor of Mo, Ru or Hf, on a native oxide, or for any precursor on a layer. These are calculated steps on ideal slabs, and no forecast of whether or where a film grows, even where the methods agree. A rule that we built on such steps called 22 of 50 published cases of selective deposition rightly (44%), where always saying “no selectivity” gets 25."], "members": [{"member": "AcOH [acetic acid]", "note": "OH* + AcOH → OAc* + H₂O. Its top is the highest structure on the lowest way through all that DFT's search calculated, and may be no true saddle. Another reaction is quicker, but mostly turns back (AcOH → OAc* + H*, by O–H scission). D3's coefficients for W switch near these structures, by a step of about 0.13 eV for each such atom, so HSE06-D3(BJ)'s values are less sure.", "r²SCAN+rVV10": 0.34, "rev-vdW-DF2": 0.43, "optB88-vdW": 0.31, "HSE06-D3(BJ)": 0.59, "ωB97M-V": 0.55}, {"member": "BuPO₃H₂ [butylphosphonic acid]", "note": "OH* + BuPO₃H₂ → O₂P(OH)Bu* + H₂O. Its top is no saddle, but a structure on the way that stands in for one, so it's rough. Another reaction is quicker, but mostly turns back (BuPO₃H₂ → PC₄H₁₁O₃(H)*, with what it took from the face in brackets). D3's coefficients for W switch near these structures, by a step of about 0.13 eV for each such atom, so HSE06-D3(BJ)'s values are less sure.", "r²SCAN+rVV10": -0.6, "rev-vdW-DF2": -0.44, "optB88-vdW": -0.66, "HSE06-D3(BJ)": -0.6, "ωB97M-V": -0.51}, {"member": "BuSH [butanethiol]", "note": "OH* + BuSH → SBu* + H₂O. Its top is no saddle, but a structure on the way that stands in for one, so it's rough. Another reaction is quicker, but mostly turns back (BuSH → SBu* + H*, by S–H scission). D3's coefficients for W switch near these structures, by a step of about 0.12 eV for each such atom, so HSE06-D3(BJ)'s values are less sure.", "rev-vdW-DF2": 0.46, "optB88-vdW": 0.33, "HSE06-D3(BJ)": 0.51, "ωB97M-V": 0.81}, {"member": "EtOH [ethanol]", "note": "OH* + EtOH → OEt* + H₂O. Another reaction is quicker, but mostly turns back (EtOH → OEt* + H*, by O–H scission). D3's coefficients for W switch near these structures, by a step of about 0.12 eV for each such atom, so HSE06-D3(BJ)'s values are less sure.", "r²SCAN+rVV10": 0.4, "rev-vdW-DF2": 0.49, "optB88-vdW": 0.39, "HSE06-D3(BJ)": 0.53, "ωB97M-V": 0.53}, {"member": "Hacac [acetylacetone (enol)]", "note": "Hacac → acac* + H*, by O–H scission. Its top is no saddle, but a structure on the way that stands in for one, so it's rough. D3's coefficients for W switch near these structures, by a step of about 0.13 eV for each such atom, so HSE06-D3(BJ)'s values are less sure.", "r²SCAN+rVV10": -0.4, "rev-vdW-DF2": -0.27, "optB88-vdW": -0.5, "HSE06-D3(BJ)": -0.23, "ωB97M-V": -0.19}, {"member": "Si(nPr)(OMe)₃ [trimethoxy(propyl)silane]", "note": "O–H* + Si(nPr)(OMe)₃ → O–Si(nPr)(OMe)₂* + MeOH. Its top is the highest structure on the lowest way through all that DFT's search calculated, and may be no true saddle. D3's coefficients for W switch near these structures, by a step of about 0.13 eV for each such atom, so HSE06-D3(BJ)'s values are less sure.", "r²SCAN+rVV10": -0.52, "rev-vdW-DF2": -0.38, "optB88-vdW": -0.64, "HSE06-D3(BJ)": -0.5, "ωB97M-V": -0.57}, {"member": "SiMe₂(NMe₂)₂ [bis(dimethylamino)dimethylsilane]", "note": "O–H* + SiMe₂(NMe₂)₂ → O–SiMe₂(NMe₂)* + HNMe₂, with further changes of bonds. Another proposed path, which might be lower, came to nothing in DFT. Its saddle is very loose, or another motion's. Bonds other than its own changed too, and the energies include that. D3's coefficients for W switch near these structures, by a step of about 0.13 eV for each such atom, so HSE06-D3(BJ)'s values are less sure.", "r²SCAN+rVV10": -1.32, "rev-vdW-DF2": -1.15, "optB88-vdW": -1.44, "HSE06-D3(BJ)": -1.42}, {"member": "aniline", "note": "aniline → C₆H₇N(H)*, with what it took from the face in brackets. A path with no barrier was found. D3's coefficients for W switch near these structures, by a step of about 0.13 eV for each such atom, so HSE06-D3(BJ)'s values are less sure."}, {"member": "butanal", "note": "O–H* + butanal → O–(butanal·H)*. D3's coefficients for W switch near these structures, by a step of about 0.13 eV for each such atom, so HSE06-D3(BJ)'s values are less sure.", "r²SCAN+rVV10": -0.55, "rev-vdW-DF2": -0.48, "optB88-vdW": -0.58, "HSE06-D3(BJ)": -0.53, "ωB97M-V": -0.36}, {"member": "hexyne [3-hexyne]", "note": "O–H* + hexyne → O–(hexyne·H)*. D3's coefficients for W switch near these structures, by a step of about 0.13 eV for each such atom, so HSE06-D3(BJ)'s values are less sure.", "r²SCAN+rVV10": 0.12, "rev-vdW-DF2": 0.16, "optB88-vdW": -0.04, "HSE06-D3(BJ)": 0.1}, {"member": "pyridine", "note": "pyridine → C₅H₅N(H)*, with what it took from the face in brackets. A path with no barrier was found. D3's coefficients for W switch near these structures, by a step of about 0.13 eV for each such atom, so HSE06-D3(BJ)'s values are less sure."}]}, {"quantity": "the fastest reaction's barrier from the bound molecule, in eV", "methods_and_checks": ["Plane-wave PAW DFT on slabs in the DFT code. Learned potentials proposed the structures, r²SCAN+rVV10 converged them, and any other method is a single point on those. Energies have no zero-point terms. The fastest of the searched reactions is taken for each member, by transition-state theory at 250 °C and 10 Pa, so its sort can change along the series. No rate can exceed the gas's collisions with a site. A star marks what is bound to the surface, and an amorphous face is one small patch, whose sites may not be typical. A product can fall back until its by-product leaves, or until a further step uses it up, which is assumed to take a second. An H atom that splits off an arriving molecule on a metal is assumed not to return. This method's transition states missed our check against measurements: r²SCAN+rVV10 put 18 of 19, mostly of small molecules on silicon and metals, lower against the gas than experiments do, and was off by 0.38 eV on average (76% of their mean size, or 3.7 decades in a rate at 250 °C), and rev-vdW-DF2 by 0.30 eV (59%). A second check judged r²SCAN+rVV10's mean errors by pass marks that we fixed beforehand. Its measurements are mostly of small molecules, and its desorptions mostly of weakly bound ones, near 200 K. The 55 free-energy barriers to desorption from metals were 22% off, mostly too high, which passes, but is no better than guessing one value for all (rev-vdW-DF2 was 30% off, mostly too low, and misses). Without Au and Ag r²SCAN+rVV10's error is 32%, which would miss. The 31 on bare oxides and graphite were 18% off, which passes (rev-vdW-DF2 was 29% off, and misses). The 20 prefactors of desorption were 1.5 decades off, mostly too high, which only just passes, but is no better than guessing one value for all. The 16 free-energy barriers to a first reaction on metals were 26% off, mostly too low, which misses (rev-vdW-DF2 was 26% off, mostly too low, and misses). The 14 free-energy barriers to a layer's decomposition on metals were 51% off, mostly too high, which misses, and is no better than guessing one value for all (rev-vdW-DF2 was 50% off, and misses). The worst was four times too high, in a perfect layer that left its fragments no free site, and 3 more layers gave no value. The 10 chances that a precursor reacts at a collision were 4.2 decades off, too high in 8, which misses, and is no better than guessing one value for all (rev-vdW-DF2 was 4.0 decades off, too high in 8, and misses). About half of those references are our estimates from the dose that saturates a face, whereas the calculation is for its best site. The 12 chances that H₂ or CH₄ reacts at a collision with a metal were 1.6 decades off, too high in 12, which passes (rev-vdW-DF2 was 1.0 decades off, too high in 10, and passes). The 43 full layers' densities were 27% off, which misses. On metals the outcome was right for 42 of 43 molecules that react on heating, and 18 of 27 that leave whole, which misses. Another 5 of its slowest cases hadn't ended. No rate was checked for a precursor of Mo, Ru or Hf, on a native oxide, or for any precursor on a layer. These are calculated steps on ideal slabs, and no forecast of whether or where a film grows, even where the methods agree. A rule that we built on such steps called 22 of 50 published cases of selective deposition rightly (44%), where always saying “no selectivity” gets 25."], "members": [{"member": "AcOH [acetic acid]", "note": "OH* + AcOH → OAc* + H₂O. Its top is the highest structure on the lowest way through all that DFT's search calculated, and may be no true saddle. Another reaction is quicker, but mostly turns back (AcOH → OAc* + H*, by O–H scission). D3's coefficients for W switch near these structures, by a step of about 0.13 eV for each such atom, so HSE06-D3(BJ)'s values are less sure.", "r²SCAN+rVV10": 1.48, "rev-vdW-DF2": 1.47, "optB88-vdW": 1.5, "HSE06-D3(BJ)": 1.57, "ωB97M-V": 1.63}, {"member": "BuPO₃H₂ [butylphosphonic acid]", "note": "OH* + BuPO₃H₂ → O₂P(OH)Bu* + H₂O. Its top is no saddle, but a structure on the way that stands in for one, so it's rough. Another reaction is quicker, but mostly turns back (BuPO₃H₂ → PC₄H₁₁O₃(H)*, with what it took from the face in brackets). D3's coefficients for W switch near these structures, by a step of about 0.13 eV for each such atom, so HSE06-D3(BJ)'s values are less sure.", "r²SCAN+rVV10": 1.06, "rev-vdW-DF2": 1.14, "optB88-vdW": 1.08, "HSE06-D3(BJ)": 1.02, "ωB97M-V": 1.05}, {"member": "BuSH [butanethiol]", "note": "OH* + BuSH → SBu* + H₂O. Its top is no saddle, but a structure on the way that stands in for one, so it's rough. Another reaction is quicker, but mostly turns back (BuSH → SBu* + H*, by S–H scission). D3's coefficients for W switch near these structures, by a step of about 0.12 eV for each such atom, so HSE06-D3(BJ)'s values are less sure.", "rev-vdW-DF2": 1.28, "optB88-vdW": 1.35, "HSE06-D3(BJ)": 1.52, "ωB97M-V": 1.66}, {"member": "EtOH [ethanol]", "note": "OH* + EtOH → OEt* + H₂O. Another reaction is quicker, but mostly turns back (EtOH → OEt* + H*, by O–H scission). D3's coefficients for W switch near these structures, by a step of about 0.12 eV for each such atom, so HSE06-D3(BJ)'s values are less sure.", "r²SCAN+rVV10": 1.41, "rev-vdW-DF2": 1.37, "optB88-vdW": 1.4, "HSE06-D3(BJ)": 1.4, "ωB97M-V": 1.41}, {"member": "Hacac [acetylacetone (enol)]", "note": "Hacac → acac* + H*, by O–H scission. Its top is no saddle, but a structure on the way that stands in for one, so it's rough. D3's coefficients for W switch near these structures, by a step of about 0.13 eV for each such atom, so HSE06-D3(BJ)'s values are less sure.", "r²SCAN+rVV10": 0.72, "rev-vdW-DF2": 0.65, "optB88-vdW": 0.68, "HSE06-D3(BJ)": 0.84, "ωB97M-V": 0.91}, {"member": "Si(nPr)(OMe)₃ [trimethoxy(propyl)silane]", "note": "O–H* + Si(nPr)(OMe)₃ → O–Si(nPr)(OMe)₂* + MeOH. Its top is the highest structure on the lowest way through all that DFT's search calculated, and may be no true saddle. D3's coefficients for W switch near these structures, by a step of about 0.13 eV for each such atom, so HSE06-D3(BJ)'s values are less sure.", "r²SCAN+rVV10": 0.74, "rev-vdW-DF2": 0.76, "optB88-vdW": 0.78, "HSE06-D3(BJ)": 0.72, "ωB97M-V": 0.69}, {"member": "butanal", "note": "O–H* + butanal → O–(butanal·H)*. D3's coefficients for W switch near these structures, by a step of about 0.13 eV for each such atom, so HSE06-D3(BJ)'s values are less sure.", "r²SCAN+rVV10": 0.53, "rev-vdW-DF2": 0.52, "optB88-vdW": 0.6, "HSE06-D3(BJ)": 0.46, "ωB97M-V": 0.7}, {"member": "hexyne [3-hexyne]", "note": "O–H* + hexyne → O–(hexyne·H)*. D3's coefficients for W switch near these structures, by a step of about 0.13 eV for each such atom, so HSE06-D3(BJ)'s values are less sure.", "r²SCAN+rVV10": 1.03, "rev-vdW-DF2": 0.99, "optB88-vdW": 1.0, "HSE06-D3(BJ)": 0.94}]}, {"quantity": "the fastest reaction's effective free-energy barrier G at 250 °C and 10 Pa, in eV, such that its rate for a site is (kT/h) exp(−G/kT)", "methods_and_checks": ["Plane-wave PAW DFT on slabs in the DFT code. Learned potentials proposed the structures, r²SCAN+rVV10 converged them, and any other method is a single point on those. Energies have no zero-point terms. The fastest of the searched reactions is taken for each member, by transition-state theory at 250 °C and 10 Pa, so its sort can change along the series. No rate can exceed the gas's collisions with a site. A star marks what is bound to the surface, and an amorphous face is one small patch, whose sites may not be typical. A product can fall back until its by-product leaves, or until a further step uses it up, which is assumed to take a second. An H atom that splits off an arriving molecule on a metal is assumed not to return. This method's transition states missed our check against measurements: r²SCAN+rVV10 put 18 of 19, mostly of small molecules on silicon and metals, lower against the gas than experiments do, and was off by 0.38 eV on average (76% of their mean size, or 3.7 decades in a rate at 250 °C), and rev-vdW-DF2 by 0.30 eV (59%). A second check judged r²SCAN+rVV10's mean errors by pass marks that we fixed beforehand. Its measurements are mostly of small molecules, and its desorptions mostly of weakly bound ones, near 200 K. The 55 free-energy barriers to desorption from metals were 22% off, mostly too high, which passes, but is no better than guessing one value for all (rev-vdW-DF2 was 30% off, mostly too low, and misses). Without Au and Ag r²SCAN+rVV10's error is 32%, which would miss. The 31 on bare oxides and graphite were 18% off, which passes (rev-vdW-DF2 was 29% off, and misses). The 20 prefactors of desorption were 1.5 decades off, mostly too high, which only just passes, but is no better than guessing one value for all. The 16 free-energy barriers to a first reaction on metals were 26% off, mostly too low, which misses (rev-vdW-DF2 was 26% off, mostly too low, and misses). The 14 free-energy barriers to a layer's decomposition on metals were 51% off, mostly too high, which misses, and is no better than guessing one value for all (rev-vdW-DF2 was 50% off, and misses). The worst was four times too high, in a perfect layer that left its fragments no free site, and 3 more layers gave no value. The 10 chances that a precursor reacts at a collision were 4.2 decades off, too high in 8, which misses, and is no better than guessing one value for all (rev-vdW-DF2 was 4.0 decades off, too high in 8, and misses). About half of those references are our estimates from the dose that saturates a face, whereas the calculation is for its best site. The 12 chances that H₂ or CH₄ reacts at a collision with a metal were 1.6 decades off, too high in 12, which passes (rev-vdW-DF2 was 1.0 decades off, too high in 10, and passes). The 43 full layers' densities were 27% off, which misses. On metals the outcome was right for 42 of 43 molecules that react on heating, and 18 of 27 that leave whole, which misses. Another 5 of its slowest cases hadn't ended. No rate was checked for a precursor of Mo, Ru or Hf, on a native oxide, or for any precursor on a layer. These are calculated steps on ideal slabs, and no forecast of whether or where a film grows, even where the methods agree. A rule that we built on such steps called 22 of 50 published cases of selective deposition rightly (44%), where always saying “no selectivity” gets 25."], "members": [{"member": "AcOH [acetic acid]", "note": "OH* + AcOH → OAc* + H₂O. Its top is the highest structure on the lowest way through all that DFT's search calculated, and may be no true saddle. Another reaction is quicker, but mostly turns back (AcOH → OAc* + H*, by O–H scission). In r²SCAN+rVV10 that rate is 10^-4.5 s⁻¹. D3's coefficients for W switch near these structures, by a step of about 0.13 eV for each such atom, so HSE06-D3(BJ)'s values are less sure.", "r²SCAN+rVV10": 1.82, "rev-vdW-DF2": 1.91, "optB88-vdW": 1.79, "HSE06-D3(BJ)": 2.06, "ωB97M-V": 2.03}, {"member": "BuPO₃H₂ [butylphosphonic acid]", "note": "OH* + BuPO₃H₂ → O₂P(OH)Bu* + H₂O. Its top is no saddle, but a structure on the way that stands in for one, so it's rough. Another reaction is quicker, but mostly turns back (BuPO₃H₂ → PC₄H₁₁O₃(H)*, with what it took from the face in brackets). In r²SCAN+rVV10 that rate is 10^1.7 s⁻¹. D3's coefficients for W switch near these structures, by a step of about 0.13 eV for each such atom, so HSE06-D3(BJ)'s values are less sure.", "r²SCAN+rVV10": 1.17, "rev-vdW-DF2": 1.3, "optB88-vdW": 1.19, "HSE06-D3(BJ)": 1.16, "ωB97M-V": 1.23}, {"member": "BuSH [butanethiol]", "note": "OH* + BuSH → SBu* + H₂O. Its top is no saddle, but a structure on the way that stands in for one, so it's rough. Another reaction is quicker, but mostly turns back (BuSH → SBu* + H*, by S–H scission). In r²SCAN+rVV10 that rate is 10^-5.8 s⁻¹. D3's coefficients for W switch near these structures, by a step of about 0.12 eV for each such atom, so HSE06-D3(BJ)'s values are less sure.", "optB88-vdW": 1.83, "HSE06-D3(BJ)": 2.02, "ωB97M-V": 2.32}, {"member": "EtOH [ethanol]", "note": "OH* + EtOH → OEt* + H₂O. Another reaction is quicker, but mostly turns back (EtOH → OEt* + H*, by O–H scission). In r²SCAN+rVV10 that rate is 10^-4.5 s⁻¹. D3's coefficients for W switch near these structures, by a step of about 0.12 eV for each such atom, so HSE06-D3(BJ)'s values are less sure.", "r²SCAN+rVV10": 1.82, "rev-vdW-DF2": 1.9, "optB88-vdW": 1.81, "HSE06-D3(BJ)": 1.95, "ωB97M-V": 1.95}, {"member": "Hacac [acetylacetone (enol)]", "note": "Hacac → acac* + H*, by O–H scission. Its top is no saddle, but a structure on the way that stands in for one, so it's rough. No value is given, since a reaction is crossed far faster than any lasts, so that the rate would rest on what happens next. D3's coefficients for W switch near these structures, by a step of about 0.13 eV for each such atom, so HSE06-D3(BJ)'s values are less sure."}, {"member": "Si(nPr)(OMe)₃ [trimethoxy(propyl)silane]", "note": "O–H* + Si(nPr)(OMe)₃ → O–Si(nPr)(OMe)₂* + MeOH. Its top is the highest structure on the lowest way through all that DFT's search calculated, and may be no true saddle. In r²SCAN+rVV10 that rate is 10^-0.5 s⁻¹. D3's coefficients for W switch near these structures, by a step of about 0.13 eV for each such atom, so HSE06-D3(BJ)'s values are less sure.", "r²SCAN+rVV10": 1.4, "rev-vdW-DF2": 1.55, "optB88-vdW": 1.29, "HSE06-D3(BJ)": 1.42, "ωB97M-V": 1.35}, {"member": "SiMe₂(NMe₂)₂ [bis(dimethylamino)dimethylsilane]", "note": "O–H* + SiMe₂(NMe₂)₂ → O–SiMe₂(NMe₂)* + HNMe₂, with further changes of bonds. Another proposed path, which might be lower, came to nothing in DFT. Its saddle is very loose, or another motion's. Bonds other than its own changed too, and the energies include that. In r²SCAN+rVV10 that rate is 10^4.3 s⁻¹. D3's coefficients for W switch near these structures, by a step of about 0.13 eV for each such atom, so HSE06-D3(BJ)'s values are less sure.", "r²SCAN+rVV10": 0.91, "rev-vdW-DF2": 0.91, "optB88-vdW": 0.91, "HSE06-D3(BJ)": 0.91}, {"member": "aniline", "note": "aniline → C₆H₇N(H)*, with what it took from the face in brackets. A path with no barrier was found. No value is given, since a reaction is crossed far faster than any lasts, so that the rate would rest on what happens next. D3's coefficients for W switch near these structures, by a step of about 0.13 eV for each such atom, so HSE06-D3(BJ)'s values are less sure."}, {"member": "butanal", "note": "O–H* + butanal → O–(butanal·H)*. No value is given, since a reaction is crossed far faster than any lasts, so that the rate would rest on what happens next. D3's coefficients for W switch near these structures, by a step of about 0.13 eV for each such atom, so HSE06-D3(BJ)'s values are less sure."}, {"member": "hexyne [3-hexyne]", "note": "O–H* + hexyne → O–(hexyne·H)*. In r²SCAN+rVV10 that rate is 10^-1.6 s⁻¹. D3's coefficients for W switch near these structures, by a step of about 0.13 eV for each such atom, so HSE06-D3(BJ)'s values are less sure.", "r²SCAN+rVV10": 1.52, "rev-vdW-DF2": 1.56, "optB88-vdW": 1.36, "HSE06-D3(BJ)": 1.5}, {"member": "pyridine", "note": "pyridine → C₅H₅N(H)*, with what it took from the face in brackets. A path with no barrier was found. No value is given, since a reaction is crossed far faster than any lasts, so that the rate would rest on what happens next. D3's coefficients for W switch near these structures, by a step of about 0.13 eV for each such atom, so HSE06-D3(BJ)'s values are less sure."}]}]}